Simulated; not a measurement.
{"formula": "Ag2CoTi2S6", "space_group": "C2/m", "property": "a calculation that gave no result", "of": {"calculation": "a fit to the energies of spin orders", "settings": {"transition": "Néel"}}, "method": {"name": "a fit to the energies of spin orders, for the crystal as relaxed in r²SCAN", "program": "The DFT code for the ground state"}, "notes": ["The remaining notes are on the crystal's structure and ground state.", "r²SCAN can choose the wrong magnetic order, or give one to a crystal that really has none."], "caution": "Some of these results are doubtful; see the notes after them.", "structure": {"cell": {"a": 5.884, "b": 10.367, "c": 7.259, "beta": 96.84}, "sites": [["Ag", "4g", 0, 0.1488, 0], ["Co", "2c", 0, 0, 0.5], ["Ti", "4h", 0, 0.3527, 0.5], ["S", "4i", 0.3417, 0, 0.7015], ["S", "8j", 0.1252, 0.1606, 0.322]], "relaxed_in": "r²SCAN", "starting_structure": "a calculated one from the Alexandria database"}, "ground_state": {"method": "r²SCAN", "program": "dft", "energy_above_hull_meV_per_atom": 70, "magnetic_order": "antiferromagnetic"}, "notes_on_the_results": {"notes": ["Those differ slightly, which adds to the error of any difference between the runs, and can by itself fail a check.", "The calculation in r²SCAN gave no ordering temperature. The couplings were to be fitted to the energies of collinear orders. 15 runs were made, in cells of up to 22 atoms, of which 6 are left out, for moments that changed their sizes or directions. The k-meshes have 40 to 80 points. That leaves too few to fix the couplings, so there are no values. Spins that turn over or change size with their order don't follow a Heisenberg model.", "The remaining notes are on the crystal's structure and ground state.", "Without a U, the gap in r²SCAN of a compound with moments on an open d shell can be several times too narrow."]}, "run_times": {"this_calculation": ["r²SCAN single point, 8 runs (22 atoms, spin-polarised): from 12 s (50 k-points) to 23 s (60 k-points) on 16 vCPUs, summing to 2.3 min.", "r²SCAN single point (11 atoms, 80 k-points, spin-polarised): 21 s on 4 vCPUs (AMD EPYC).", "r²SCAN single point, 2 runs (11 atoms, 80 k-points, spin-polarised): 96 s to 3.2 min each on 4 vCPUs (AMD EPYC).", "r²SCAN single point, 10 runs (22 atoms, spin-polarised): from 28 s (50 k-points) to 2.6 min (48 k-points) on 16 vCPUs, summing to 15 min.", "Together these used 5.0 vCPU-hours."]}}